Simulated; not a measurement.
{"title": "Electromigration barriers: the Al adatom on RhAl(110)", "crystal": {"formula": "RhAl", "structure": "CsCl type", "space group": "Pm-3m (221)", "r²SCAN conventional cell's edges in Å, and its angles": [2.978, 2.978, 2.978, 90.0, 90.0, 90.0]}, "face": "An ideal cut, bare and relaxed, with no search for a reconstruction or segregation. It has Al and Rh outermost. Of the 5 densest lattice planes that were compared, this has the lowest r²SCAN surface energy, as the mean of a cut's two sides.", "method": "Plane-wave PAW DFT, in a periodic slab of 80 atoms, 8.5 Å thick, with its lowest layers held, about 15 Å of vacuum and a dipole correction, at the perfect crystal's lattice at 0 K, with no spin–orbit coupling or zero-point energy. The learned potential PET-MAD proposed the starting structures, and gives none of the values. Structures and vibrations are r²SCAN's, without spin, with 0.25 eV of Gaussian smearing and k-points about 0.20 Å⁻¹ apart. Energies are single points on an interpolated mesh that is twice as fine, extrapolated from 0.15 eV of smearing to none, each with a search for lower electronic and magnetic states at 0.30 Å⁻¹. PBEsol and RPBE take those structures, scaled to their own volumes of the crystal. The smooth cutoff's middle is 450 eV in r²SCAN and 360 eV in the others.", "lab_check": "This method missed its lab check. The main method differed from 11 measured barriers of a metal's own adatom, on faces of Al, Cu, Ir, Rh and W, by 22% on average (9 too high), and gave no value for 1 more. Our limit for passing is 20%. Vacancies, formation energies and compounds' faces are unchecked.", "our_tests": "In r²SCAN, on pure metals, larger slabs moved 47 defects' easiest barriers on average by 5% of their mean size (0.29 eV at most, and 8 by over 10%), their formation energies by 10% (0.22 eV, and 22), and 39 activation energies by 4% (0.28 eV, and 7). Denser k-points moved barriers and activation energies by under 1% on average, and δD's prefactor by up to twofold. Compounds' faces weren't tested so. A search can miss a lower form or route. ", "about": "As this defect travels it carries 1 Al atom with it. A migration barrier is the highest saddle of the lowest route found on which the defect advances without end, over the lowest form that has the same atoms, which needn't lie on that route. How much it carries depends on its number too, so the activation energy adds its formation energy, with atoms taken from or given to the bulk. That is an effective energy at 300 °C, with the chemical potentials that the bulk's single defects set at the exact composition. δD is its number per area in equilibrium, with its vibrations' entropy, times its diffusion coefficient and an atom's volume, on a terrace with no steps or thermal expansion. Neither δD nor the activation energy is given where it forms for under 0.15 eV in this slab, since a face with so cheap a defect wouldn't stay as it was cut. Rates are from classical harmonic transition-state theory, with the forms in equilibrium with each other, and are poor for barriers under about 0.15 eV. All methods use r²SCAN's vibrations of all the free atoms, in which any mode under 0.7 THz counts as that, but for a saddle's unstable one. Diffusion is that of a walk on the listed hops. A hop with no prefactor of its own takes that of r²SCAN's limiting one, and a form with no vibrations of its own takes the entropy of r²SCAN's lowest. The walk's count of parallel paths can be threefold off. The temperatures stand for a working chip, an accelerated test and the hottest step in making its wiring, at zero pressure. The current's force isn't calculated here. Lengths are in Å, volumes in Å³, charges in e and moments in μB. Bader charges are rough, and are left out where the program found their basins unstable.", "search": {"about": "The potential tried the extra atom's hops, alone and in exchange with a neighbour. The defect could have at most two further misplaced atoms or empty sites, within about 5 Å, and no deeper than 1.6 Å. It sought no saddle over 7 eV. r²SCAN screened the likely hops by single points, and refined the lowest routes by climbing-image elastic bands.", "on the potential": {"forms": 5, "elastic bands": 16}, "in r²SCAN": {"single points": 6, "relaxations": 2, "elastic bands": 2}}, "supercell": [[5.9571, -8.4246, 0.0], [5.9571, 8.4246, 0.0], [0.0, 0.0, 23.0]], "top layers of the clean face, in r²SCAN": {"Al": {"mean Bader charge": 1.69}, "Rh": {"mean Bader charge": -2.01}}, "forms, with energies over each method's lowest": [{"form": 1, "energy, eV": {"r²SCAN": 0.0, "PBEsol": 0.0, "RPBE": 0.0}, "in r²SCAN": {"parts": [{"part": "Al adatom", "height over the top": 1.74, "straight beneath": "Al, 3.9 down", "neighbours": {"Rh": "2 at 2.36", "Al": "2 at 2.84"}, "Bader charge": 1.13}], "structure": {"elements, in order": "Al16Rh16Al25Rh24", "positions": [[1.4893, 2.1061, 6.5], [1.4893, 0.0, 8.6061], [4.4678, -2.1061, 6.5], [4.4678, -4.2123, 8.6061], [4.4678, 2.1061, 6.5], [4.4678, 0.0, 8.6061], [4.4678, 6.3184, 6.5], [4.4678, 4.2123, 8.6061], [7.4464, -2.1061, 6.5], [7.4464, -4.2123, 8.6061], [7.4464, 2.1061, 6.5], [7.4464, 0.0, 8.6061], [1.4893, -2.1061, 6.5], [7.4464, 4.2123, 8.6061], [4.4678, -6.3184, 6.5], [10.4249, 0.0, 8.6061], [0.0, 0.0, 6.5], [5.9571, -6.3184, 8.6061], [2.9785, -4.2123, 6.5], [2.9785, -2.1061, 8.6061], [2.9785, 0.0, 6.5], [2.9785, 2.1061, 8.6061], [2.9785, 4.2123, 6.5], [8.9356, -2.1061, 8.6061], [5.9571, -4.2123, 6.5], [5.9571, -2.1061, 8.6061], [5.9571, 0.0, 6.5], [5.9571, 2.1061, 8.6061], [5.9571, 4.2123, 6.5], [5.9571, 6.3184, 8.6061], [8.9356, 0.0, 6.5], [8.9356, 2.1061, 8.6061], [1.4893, 2.1098, 10.7095], [1.4892, -0.0052, 12.8323], [1.4892, 2.0248, 14.9207], [4.4646, -2.1067, 10.7037], [4.4404, -4.2124, 12.8257], [4.4578, -2.0973, 15.0091], [4.4711, 2.1066, 10.7037], [4.4678, -0.0001, 12.8341], [4.4777, 2.0972, 15.0094], [4.471, 6.3179, 10.7037], [4.4951, 4.2122, 12.8258], [4.4778, 6.3272, 15.0092], [7.4463, -2.1099, 10.7094], [7.4464, -4.2123, 12.8478], [7.4462, -2.0249, 14.9217], [7.4463, 2.1045, 10.705], [7.4463, 0.005, 12.8323], [7.4463, 2.1034, 14.994], [1.4893, -2.1046, 10.7049], [7.4464, 4.2122, 12.8382], [1.4892, -2.1036, 14.9939], [4.4645, -6.318, 10.7037], [10.4249, -0.0001, 12.8341], [4.4578, -6.3276, 15.0093], [1.4894, 4.2119, 16.7327], [0.0001, 0.0069, 10.7053], [5.9528, -6.295, 12.7846], [-0.0069, -0.0123, 14.8188], [2.9754, -4.2124, 10.6924], [2.9783, -2.1103, 12.7669], [2.9801, -4.2124, 14.8348], [2.9784, 0.0069, 10.7054], [2.9828, 2.1297, 12.7846], [2.9853, -0.0123, 14.8188], [2.9786, 4.2122, 10.7033], [8.94, -2.1297, 12.7844], [2.9835, 4.2123, 14.9037], [5.9569, -4.2124, 10.7033], [5.9526, -2.1297, 12.7844], [5.9521, -4.2123, 14.9036], [5.9572, -0.0069, 10.7053], [5.9574, 2.1102, 12.767], [5.9501, 0.0119, 14.8188], [5.9602, 4.2122, 10.6924], [5.9573, 6.3142, 12.7669], [5.9554, 4.2123, 14.8348], [8.9355, -0.0069, 10.7054], [8.9354, 2.1102, 12.7671], [8.9425, 0.0119, 14.8188]]}}}, {"form": 2, "energy, eV": {"r²SCAN": 0.77, "PBEsol": 0.78, "RPBE": 0.65}, "in r²SCAN": {"parts": [{"part": "Al adatom", "height over the top": 1.72, "straight beneath": "Rh, 3.9 down", "neighbours": {"Al": "2 at 2.53", "Rh": "2 at 2.65"}}]}}], "hops, with energies likewise": [{"hop": 1, "from form": 1, "to form": 2, "moves": ["Al goes 2.58 Å"], "saddle, eV": {"PBEsol": 0.8, "RPBE": 0.66}, "r²SCAN Vineyard prefactor from form 1, THz": 6.2, "note": "To within 0.15 Å, its saddle is also that of this hop in another orientation, and they share its rate in the diffusion."}, {"hop": 2, "from form": 1, "to form": 1, "moves": ["Al goes 2.98 Å"], "saddle, eV": {"r²SCAN": 0.76, "RPBE": 0.65}, "r²SCAN Vineyard prefactor from form 1, THz": 68.0}], "directions": {"along [001]": {"the hops in one period of r²SCAN's route, each in some orientation and sense": [2], "limiting hop": {"r²SCAN": 2, "PBEsol": 2, "RPBE": 2}, "migration barrier, eV": {"r²SCAN": 0.76, "RPBE": 0.65}, "activation energy, with its formation, eV": {"r²SCAN": 1.57, "PBEsol": 1.61, "RPBE": 1.45, "spread": "0.16 eV, or 10% of their mean size"}, "rates": {"r²SCAN unstable mode, i THz": 2.1, "r²SCAN Vineyard prefactor from form 1, in the fixed cell, THz": 68.0, "modes too soft to be harmonic, which count as 0.7 THz, with a slightly unstable one negative": [0.7], "log10 of the passages over one such saddle each way, per second, over the number of defects in the lowest form": {"100 °C": {"r²SCAN": 3.6, "PBEsol": 3.2, "RPBE": 5.0, "spread": 1.8}, "300 °C": {"r²SCAN": 7.2, "PBEsol": 6.9, "RPBE": 8.1, "spread": 1.2}, "400 °C": {"r²SCAN": 8.1, "PBEsol": 7.9, "RPBE": 8.9, "spread": 1.0}}}, "log10 of the defect's own diffusion coefficient at 300 °C, in cm²/s": {"r²SCAN": -7.9, "PBEsol": -8.1, "RPBE": -6.9}, "log10 of δD, in cm³/s": {"100 °C": {"r²SCAN": -30.9, "PBEsol": -31.4, "RPBE": -29.2, "spread": 2.2}, "300 °C": {"r²SCAN": -23.5, "PBEsol": -23.8, "RPBE": -22.4, "spread": 1.4}, "400 °C": {"r²SCAN": -21.4, "PBEsol": -21.7, "RPBE": -20.5, "spread": 1.2}}, "limiting saddle, in r²SCAN": {"moving atoms": [{"element": "Al", "off the straight line": 0.46, "neighbours": {"Rh": "1 at 2.30, 2 at 3.80", "Al": "4 at 3.42"}, "Bader charge": 0.89, "moment": 0.44}], "structure": {"elements, in order": "Al16Rh16Al25Rh24", "positions": [[1.4893, 2.1061, 6.5], [1.4893, 0.0, 8.6061], [4.4678, -2.1061, 6.5], [4.4678, -4.2123, 8.6061], [4.4678, 2.1061, 6.5], [4.4678, 0.0, 8.6061], [4.4678, 6.3184, 6.5], [4.4678, 4.2123, 8.6061], [7.4464, -2.1061, 6.5], [7.4464, -4.2123, 8.6061], [7.4464, 2.1061, 6.5], [7.4464, 0.0, 8.6061], [1.4893, -2.1061, 6.5], [7.4464, 4.2123, 8.6061], [4.4678, -6.3184, 6.5], [10.4249, 0.0, 8.6061], [0.0, 0.0, 6.5], [5.9571, -6.3184, 8.6061], [2.9785, -4.2123, 6.5], [2.9785, -2.1061, 8.6061], [2.9785, 0.0, 6.5], [2.9785, 2.1061, 8.6061], [2.9785, 4.2123, 6.5], [8.9356, -2.1061, 8.6061], [5.9571, -4.2123, 6.5], [5.9571, -2.1061, 8.6061], [5.9571, 0.0, 6.5], [5.9571, 2.1061, 8.6061], [5.9571, 4.2123, 6.5], [5.9571, 6.3184, 8.6061], [8.9356, 0.0, 6.5], [8.9356, 2.1061, 8.6061], [1.4898, 2.1068, 10.7081], [1.4914, 0.0013, 12.8363], [1.4735, 2.088, 14.9751], [4.4661, -2.1056, 10.7043], [4.4664, -4.2123, 12.8393], [4.4621, -2.1019, 14.9933], [4.4674, 2.1067, 10.7081], [4.4657, 0.0013, 12.8363], [4.4835, 2.0879, 14.9749], [4.4674, 6.3178, 10.7081], [4.4918, 4.2123, 12.8316], [4.4836, 6.3366, 14.9751], [7.4468, -2.1068, 10.7081], [7.4223, -4.2123, 12.8318], [7.4306, -2.0881, 14.9751], [7.4481, 2.1055, 10.7042], [7.4485, -0.0013, 12.8364], [7.4522, 2.1017, 14.9932], [1.491, -2.1056, 10.7042], [7.4479, 4.2123, 12.8391], [1.495, -2.1018, 14.9932], [4.4661, -6.319, 10.7043], [10.4228, -0.0013, 12.8364], [4.462, -6.3228, 14.9934], [2.9788, 4.2116, 17.1936], [0.0, 0.0, 10.7], [5.9539, -6.3191, 12.7702], [0.0, 0.0, 14.8268], [2.9786, -4.2123, 10.6969], [2.9786, -2.1084, 12.7669], [2.9786, -4.2123, 14.8293], [2.9786, 0.0034, 10.7034], [2.9786, 2.1282, 12.7835], [2.9785, 0.0007, 14.8216], [2.9786, 4.2123, 10.7052], [8.9356, -2.1281, 12.7833], [2.9787, 4.2124, 14.8898], [5.9544, -4.2123, 10.6989], [5.9539, -2.1055, 12.7702], [5.9563, -4.2123, 14.84], [5.9571, 0.0, 10.7], [5.9603, 2.1055, 12.7701], [5.9571, -0.0001, 14.8268], [5.9598, 4.2123, 10.6988], [5.9603, 6.3192, 12.7701], [5.9579, 4.2123, 14.8396], [8.9357, -0.0035, 10.7034], [8.9357, 2.1084, 12.7669], [8.9356, -0.0007, 14.8218]]}}}, "across [001]": {"the hops in one period of r²SCAN's route, each in some orientation and sense": [1, 1], "limiting hop": {"r²SCAN": 1, "PBEsol": 1, "RPBE": 1}, "migration barrier, eV": {"PBEsol": 0.8, "RPBE": 0.66}, "activation energy, with its formation, eV": {"r²SCAN": 1.6, "PBEsol": 1.62, "RPBE": 1.45, "spread": "0.17 eV, or 11% of their mean size"}, "rates": {"r²SCAN unstable mode, i THz": 1.3, "r²SCAN Vineyard prefactor from form 1, in the fixed cell, THz": 6.2, "log10 of the passages over one such saddle each way, per second, over the number of defects in the lowest form": {"100 °C": {"r²SCAN": 2.1, "PBEsol": 2.0, "RPBE": 3.9, "spread": 1.9}, "300 °C": {"r²SCAN": 5.8, "PBEsol": 5.8, "RPBE": 7.0, "spread": 1.2}, "400 °C": {"r²SCAN": 6.9, "PBEsol": 6.8, "RPBE": 7.9, "spread": 1.1}}}, "log10 of the defect's own diffusion coefficient at 300 °C, in cm²/s": {"r²SCAN": -9.2, "PBEsol": -9.3, "RPBE": -8.0}, "log10 of δD, in cm³/s": {"100 °C": {"r²SCAN": -32.4, "PBEsol": -32.6, "RPBE": -30.3, "spread": 2.3}, "300 °C": {"r²SCAN": -24.8, "PBEsol": -25.0, "RPBE": -23.5, "spread": 1.5}, "400 °C": {"r²SCAN": -22.7, "PBEsol": -22.8, "RPBE": -21.6, "spread": 1.2}}, "limiting saddle, in r²SCAN": {"moving atoms": [{"element": "Al", "off the straight line": 0.31, "neighbours": {"Rh": "1 at 2.45", "Al": "2 at 2.61"}, "Bader charge": 0.71}], "structure": {"elements, in order": "Al16Rh16Al25Rh24", "positions": [[1.4893, 2.1061, 6.5], [1.4893, 0.0, 8.6061], [4.4678, -2.1061, 6.5], [4.4678, -4.2123, 8.6061], [4.4678, 2.1061, 6.5], [4.4678, 0.0, 8.6061], [4.4678, 6.3184, 6.5], [4.4678, 4.2123, 8.6061], [7.4464, -2.1061, 6.5], [7.4464, -4.2123, 8.6061], [7.4464, 2.1061, 6.5], [7.4464, 0.0, 8.6061], [1.4893, -2.1061, 6.5], [7.4464, 4.2123, 8.6061], [4.4678, -6.3184, 6.5], [10.4249, 0.0, 8.6061], [0.0, 0.0, 6.5], [5.9571, -6.3184, 8.6061], [2.9785, -4.2123, 6.5], [2.9785, -2.1061, 8.6061], [2.9785, 0.0, 6.5], [2.9785, 2.1061, 8.6061], [2.9785, 4.2123, 6.5], [8.9356, -2.1061, 8.6061], [5.9571, -4.2123, 6.5], [5.9571, -2.1061, 8.6061], [5.9571, 0.0, 6.5], [5.9571, 2.1061, 8.6061], [5.9571, 4.2123, 6.5], [5.9571, 6.3184, 8.6061], [8.9356, 0.0, 6.5], [8.9356, 2.1061, 8.6061], [1.4867, 2.1058, 10.7037], [1.4819, -0.0041, 12.8606], [1.6163, 2.0624, 14.8591], [4.4663, -2.111, 10.7075], [4.4687, -4.2152, 12.8595], [4.4905, -2.1339, 14.9986], [4.4759, 2.1055, 10.6882], [4.4757, -0.0098, 12.8291], [4.4992, 2.0952, 14.9753], [4.4668, 6.3209, 10.7101], [4.4712, 4.2157, 12.8368], [4.4831, 6.3301, 14.9983], [7.4479, -2.111, 10.7075], [7.4455, -4.2152, 12.8596], [7.4237, -2.1339, 14.9986], [7.4383, 2.1055, 10.6882], [7.4385, -0.0098, 12.8292], [7.415, 2.0952, 14.9753], [1.4903, -2.1037, 10.7101], [7.443, 4.2158, 12.8368], [1.4739, -2.0945, 14.9983], [4.4704, -6.3188, 10.7036], [10.4323, -0.0041, 12.8606], [4.3408, -6.3622, 14.859], [0.0, 2.6, 16.8359], [0.0, -0.0004, 10.709], [5.957, -6.308, 12.7745], [0.0, 0.045, 14.9015], [2.9779, -4.213, 10.7032], [2.9793, -2.1108, 12.7775], [2.9618, -4.2102, 14.8367], [2.9779, -0.0031, 10.7029], [2.9997, 2.1012, 12.7488], [3.0095, -0.0335, 14.8289], [2.9792, 4.2116, 10.7032], [8.9349, -2.1108, 12.7775], [2.9953, 4.2143, 14.8367], [5.9571, -4.2111, 10.7036], [5.9571, -2.1279, 12.778], [5.9571, -4.2733, 14.9445], [5.9571, -0.0075, 10.696], [5.9571, 2.105, 12.7548], [5.9571, -0.0204, 14.8187], [5.9571, 4.2221, 10.7018], [5.9571, 6.332, 12.7891], [5.9571, 4.2167, 14.8259], [8.9363, -0.0031, 10.7029], [8.9145, 2.1012, 12.7488], [8.9047, -0.0335, 14.8289]]}}}}, "for reference, copper's adatom on (111), calculated alike": {"migration barrier, eV": {"r²SCAN": 0.05, "PBEsol": 0.05, "RPBE": 0.05}, "activation energy, with its formation, eV": {"r²SCAN": 0.94, "PBEsol": 0.99, "RPBE": 0.75}}, "doubts": ["Some of these results are doubtful; see the notes after them."], "notes_on_the_results": {"doubts": ["The search found other magnetic states, lower by up to 0.05 eV in r²SCAN. Their energies are used, but their structures weren't relaxed again. r²SCAN tends to overstate metals' magnetism."]}, "run_times": ["r²SCAN relaxation of the crystal, and its stresses in each functional, in the DFT code (2 atoms): 15 s on 16 vCPUs (AMD EPYC).", "r²SCAN relaxation of the clean face in the DFT code (10 atoms): 7 s on 16 vCPUs (AMD EPYC).", "r²SCAN relaxation (80 atoms): 32 s on 16 vCPUs (AMD EPYC).", "r²SCAN single point, with a search for lower electronic states, in the DFT code, 2 runs (80 to 81 atoms): 21 to 22 s each on one H200.", "PBEsol single point, with a search for lower electronic states, in the DFT code (80 atoms): 21 s on one H200.", "RPBE single point, with a search for lower electronic states, in the DFT code (80 atoms): 14 s on one H200.", "r²SCAN vibrations in the DFT code (80 atoms): 25 s on one H100.", "search for forms and paths on a learned potential (81 atoms): 306 s on 16 vCPUs (AMD EPYC).", "r²SCAN single points on proposed structures in the DFT code (81 atoms): 23 s on one H200.", "r²SCAN relaxation, 2 runs (81 atoms): 9 s each on one H200.", "r²SCAN climbing-image elastic band in the DFT code, 2 runs (81 atoms): 25 to 28 s each on one H200.", "r²SCAN single point, with a search for lower electronic states, in the DFT code, 3 runs (81 atoms): 420 to 1,007 s each on 16 vCPUs (AMD EPYC).", "PBEsol single point, with a search for lower electronic states, in the DFT code, 4 runs (81 atoms): 86 to 184 s each on 16 vCPUs (AMD EPYC).", "RPBE single point, with a search for lower electronic states, in the DFT code, 4 runs (81 atoms): 129 to 240 s each on 16 vCPUs (AMD EPYC).", "r²SCAN vibrations in the DFT code, 3 runs (81 atoms): 105 to 181 s each on one H200."]}